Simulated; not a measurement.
{"formula": "CsRb3W2S8", "space_group": "P-3m1", "property": "relaxed structure and formation energy", "method": {"name": "r²SCAN+rVV10", "program": "dft"}, "notes": ["A learned potential took the relaxation's first steps, and DFT finished it. No distortion of lower symmetry was looked for, except any that an order of spins or orbitals brings, so the crystal may be unstable against one.", "The values with spin–orbit coupling rest on a further run, with no atom moved. All the others leave it out.", "The hull is built from a list of measured and predicted phases of these elements, in the same method. Most of those were relaxed by a learned potential and then loosely by DFT, which in a few left the potential's cell as it was.", "In our tests the cohesive energies of 22 transition metals missed by 0.4 eV per atom on average, and a compound carries its elements' errors in proportion.", "A label such as Rb1 counts that element's sites, in the structure's order.", "The formation energy is relative to bcc Cs, bcc Rb, bcc W and orthorhombic S₈.", "Our list of phases has no other structure of this formula, so none was compared.", "The gap in r²SCAN+rVV10 is typically 20 to 30% too narrow, by our tests."], "structure": {"cell": {"a": 7.103, "c": 11.477}, "sites": [["Cs", "1a", 0, 0, 0], ["Rb", "1b", 0, 0, 0.5], ["Rb", "2d", "1/3", "2/3", 0.2298], ["W", "2d", "1/3", "2/3", 0.6948], ["S", "2d", "1/3", "2/3", 0.5056], ["S", "6i", 0.1652, 0.8348, 0.7591]], "relaxed_in": "r²SCAN+rVV10", "before_relaxation": {"source": "a calculated one from the Alexandria database", "space_group": "P-3m1", "cell": {"a": 7.28, "c": 11.92}, "sites": [["Cs", "1a", 0, 0, 0], ["Rb", "1b", 0, 0, 0.5], ["Rb", "2d", "1/3", "2/3", 0.2478], ["W", "2d", "1/3", "2/3", 0.7034], ["S", "2d", "1/3", "2/3", 0.5196], ["S", "6i", 0.1676, 0.8324, 0.7645]]}}, "values": {"formation_energy_eV_per_atom": -1.076, "energy_above_hull_meV_per_atom": 104, "cohesive_energy_eV_per_atom": 4.27, "band_gap_eV": 2.3, "gap_is_direct": false, "least_direct_gap_eV": 2.37, "density_g_per_cm3": 3.36, "volume_Å3_per_atom": 35.82, "magnetic_order": "none", "formation_energy_with_spin_orbit_eV_per_atom": -1.068, "band_gap_with_spin_orbit_eV": 2.27, "least_direct_gap_with_spin_orbit_eV": 2.36, "dimensions_of_bonding": 3, "is_polar": false, "nearest_neighbours_Å": {"W–S": 2.17, "Rb–S": 3.17, "Cs–S": 3.43}, "neighbours": {"Cs": "6 S at 3.43 Å", "Rb1": "12 S (6 at 3.60 and 6 at 4.10 Å)", "Rb2": "7 S (1 at 3.17 and 6 at 3.55 Å)", "W": "4 S (1 at 2.17 and 3 at 2.20 Å) [WS₄ tetrahedron]", "S1": "1 W at 2.17 Å and 4 Rb (1 at 3.17 and 3 at 4.10 Å)", "S2": "1 W at 2.20 Å, 1 Cs at 3.43 Å and 3 Rb (2 at 3.55 and 1 at 3.60 Å)"}, "lowest_mixture_of_other_formulas": [{"formula": "Rb2WS4", "space_group": "Pnma", "share_of_atoms": 0.75, "formation_energy_eV_per_atom": -1.167, "structure_is_from": "the Materials Project"}, {"formula": "Cs2WS4", "space_group": "Pnma", "share_of_atoms": 0.25, "formation_energy_eV_per_atom": -1.219, "structure_is_from": "the Materials Project"}], "energy_above_that_mixture_meV_per_atom": 104}, "notes_on_the_results": {"notes": ["No moments survive from a start with parallel spins.", "The band gap is indirect, from Γ to M. The least direct gap lies at M."], "on_the_method": {"known_error": "On compounds with a large volume per atom in our tests, it missed measured formation enthalpies by 0.06 eV per atom and volumes by 1.7% on average. Its competing phases and elements may have used any of our builds. Put on one zero, their energies agreed within 0.13 meV per atom in nine of ten, but about one magnetic run in fifty ended in another state."}}, "run_times": {"relaxation_and_ground_state": ["The learned potential PET-MAD, first guess at the structure, which DFT may not use (14 atoms): 10 s on 4 vCPUs (AMD EPYC).", "r²SCAN+rVV10 single point, 2 runs (14 atoms): 12 s (18 k-points) and 24 s (36 k-points, spin-polarised) on 4 vCPUs (Intel Xeon).", "r²SCAN+rVV10 relaxation, 2 runs (14 atoms): 9 s (36 k-points, 7 steps) and 12 s (108 k-points, 2 steps) on 16 vCPUs (Intel Xeon).", "r²SCAN+rVV10 single point with band energies (14 atoms, 36 k-points, bands at 25 k-points): 7 s on 16 vCPUs (Intel Xeon).", "r²SCAN+rVV10 single point with band energies (14 atoms, 36 k-points, bands at 11 k-points): 15 s on 4 vCPUs (Intel Xeon).", "r²SCAN+rVV10+SOC single point with band energies (14 atoms, 18 k-points, bands at 7 k-points): 12 s on 16 vCPUs (Intel Xeon).", "Together these used 15 vCPU-minutes."]}}